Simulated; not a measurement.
{"formula": "Mg3Pd", "space_group": "P6_3/mmc", "property": "electron–phonon coupling and superconductivity", "method": {"name": "An attempt at harmonic phonons and their coupling to the electrons by linear response in r²SCAN, without spin–orbit coupling", "program": "dft", "known_error": "In our tests, several metals that have been made had an imaginary phonon in PBEsol, and of the 48 that didn't, three had one in r²SCAN."}, "notes": ["The remaining notes are on the crystal's structure and ground state.", "A real form can lie above another if it is made at high pressure or temperature. DFT can also misrank two forms, as r²SCAN puts rutile above anatase, and hcp Co above bcc."], "caution": "The crystal's structure or ground state is in some doubt; see the notes after the results.", "values": {"electron_phonon_coupling_lambda": null, "superconducting_temperature_K": null}, "structure": {"cell": {"a": 4.636, "c": 8.33}, "sites": [["Mg", "2b", 0, 0, 0.25], ["Mg", "4f", "1/3", "2/3", 0.5759], ["Pd", "2c", "1/3", "2/3", 0.25]], "relaxed_in": "r²SCAN", "starting_structure": "a calculated one from the Materials Project"}, "ground_state": {"method": "r²SCAN", "program": "dft", "energy_above_hull_meV_per_atom": 26, "magnetic_order": "none"}, "notes_on_the_results": {"notes": ["No value is given. In r²SCAN it has an imaginary harmonic phonon, of 10.8i meV at q = (0.33, 0.33, 0) in the reciprocal axes of the cell that is given. The crystal may distort, or be held by its atoms' own motion, or the functional may be wrong. In that phonon, Mg has 100% of the atoms' mean square displacement. That displacement is 55% in the plane of a and b and 45% along c. Of the mean square motion between Mg and its nearest neighbours (Pd and Mg), nearly all is across the bonds.", "The remaining notes are on the crystal's structure and ground state.", "Another structure of this formula, a measured one (COD 8102899) in space group P6_3cm, lies 23 meV per atom below the crystal."]}, "run_times": {"this_property": ["r²SCAN single point, 2 runs (8 atoms): 2 s (75 k-points) and 11 s (726 k-points) on 4 vCPUs.", "r²SCAN relaxation (8 atoms, 320 k-points, 4 steps): 6 s on 4 vCPUs (AMD EPYC 9R45).", "r²SCAN DFPT electron–phonon coupling with its ground state, Boltzmann resistivity and Eliashberg equations, stopped early after an imaginary phonon (8 atoms, 144 k-points, 18-point q-mesh): 52 s on 60 vCPUs (Intel Xeon).", "Together these used 53 vCPU-minutes."]}}